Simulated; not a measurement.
{"formula": "C16H17ClO2Sn", "space_group": "Cc", "property": "band gap under pressure", "method": {"name": "r²SCAN+rVV10, from cells of slightly less and more volume with the shape and atoms relaxed, at 0 K", "program": "dft", "known_error": "In our tests of r²SCAN on nine mostly stiff crystals without moments, the gap's dE/d ln V was on average 1.0 eV from the measured one and its dE/dP 7 meV per GPa, though a soft crystal's error per GPa can be many times that."}, "notes": ["Its molecules, chains or layers are only weakly bound to one another, so the modulus, and any slope per GPa, is rough.", "The slopes leave out spin–orbit coupling, which can change them.", "The remaining notes are on the crystal's structure and ground state.", "The gap in r²SCAN+rVV10 is typically 20 to 30% too narrow, by our tests."], "values": {"gap_slope_with_pressure_meV_per_GPa": -96.2, "gap_slope_with_log_volume_eV": 1.04, "least_direct_gap_slope_with_log_volume_eV": 1.06, "hydrostatic_bulk_modulus_GPa": 10.8}, "structure": {"cell": {"a": 11.899, "b": 12.24, "c": 10.725, "beta": 94.64}, "sites": [["Sn", "4a", 0.0041, 0.0581, -0.0009], ["H", "4a", -0.0244, 0.2138, 0.5441], ["H", "4a", 0.0021, 0.4353, 0.3574], ["H", "4a", 0.0522, 0.3429, 0.9168], ["H", "4a", 0.0894, 0.4825, 0.0835], ["H", "4a", 0.1446, 0.1052, 0.4553], ["H", "4a", 0.1617, 0.1489, 0.2262], ["H", "4a", 0.1602, 0.3043, 0.3731], ["H", "4a", 0.2012, 0.0213, 0.5781], ["H", "4a", 0.1988, 0.0375, 0.7989], ["H", "4a", 0.1992, 0.2973, 0.7762], ["H", "4a", 0.2601, 0.118, 0.9226], ["H", "4a", 0.2735, 0.4259, 0.6088], ["H", "4a", 0.3184, 0.0106, 0.3916], ["H", "4a", 0.3494, 0.0835, 0.6874], ["H", "4a", 0.3526, 0.2342, 0.536], ["H", "4a", 0.3419, 0.3109, 0.0988], ["H", "4a", 0.3849, 0.3884, 0.8012], ["C", "4a", 0.0062, 0.1948, 0.1218], ["C", "4a", 0.0031, 0.3683, 0.2915], ["C", "4a", 0.0926, 0.2071, 0.2169], ["C", "4a", 0.0916, 0.2938, 0.3009], ["C", "4a", 0.1326, 0.3843, 0.9279], ["C", "4a", 0.1628, 0.0205, 0.482], ["C", "4a", 0.1536, 0.4626, 0.0209], ["C", "4a", 0.2156, 0.3589, 0.8484], ["C", "4a", 0.239, 0.0343, 0.8939], ["C", "4a", 0.2576, 0.4851, 0.5342], ["C", "4a", 0.32, 0.4108, 0.862], ["C", "4a", 0.3418, 0.4893, 0.9553], ["C", "4a", 0.4175, 0.1424, 0.696], ["C", "4a", 0.4194, 0.228, 0.6111], ["C", "4a", 0.4277, 0.2839, 0.1264], ["C", "4a", 0.478, 0.3618, 0.2261], ["O", "4a", 0.0042, 0.0446, 0.6919], ["O", "4a", 0.4876, 0.3294, 0.3385], ["Cl", "4a", 0.42, 0.1447, 0.1745]], "relaxed_in": "r²SCAN+rVV10", "starting_structure": "a measured one from the Crystallography Open Database"}, "ground_state": {"method": "r²SCAN+rVV10", "program": "dft", "energy_above_hull_meV_per_atom": 209, "band_gap_eV": 4.64, "band_gap_with_spin_orbit_eV": 4.64, "magnetic_order": "none"}, "notes_on_the_results": {"notes": ["With 2% less and more volume (steps of 0.02 in ln V), and the shape and atoms relaxed, the pressure changes by +0.24 and −0.20 GPa, which is a bulk modulus of 10.8 GPa. Each 1% of volume changes a by 0.55%, b by 0.24% and c by 0.19%, and the angles too.", "The r²SCAN+rVV10 gap changes by −21 meV when squeezed and by +20 meV when stretched, so dE/d ln V is 1.04 eV and dE/dP is −96.2 meV per GPa.", "The least direct gap changes by −22 meV when squeezed and by +20 meV when stretched, so its dE/d ln V is 1.06 eV and its dE/dP is −98.3 meV per GPa.", "The remaining notes are on the crystal's structure and ground state.", "Its volume ends 8% smaller than in the measured structure from which it began. The calculation leaves out thermal and zero-point expansion."]}, "run_times": {"this_property": ["r²SCAN+rVV10 relaxation in a fixed cell, 9 runs (74 atoms, 63 k-points): from 80 s (4 steps) to 3.4 min (10 steps) on 16 vCPUs (AMD EPYC), summing to 20 min.", "r²SCAN+rVV10 single point with band energies, 3 runs (74 atoms, 18 k-points, bands at 29 k-points): 38 to 44 s each on 16 vCPUs (AMD EPYC), summing to 2.0 min.", "Together these used 5.8 vCPU-hours."]}}